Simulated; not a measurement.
{"material": "amorphous SiO₂/largely crystalline HfO₂ with an oxide layer of 75% Li and 25% Al", "family": "dipole layers between amorphous silica and largely crystalline hafnia", "design": {"dopant": "Al", "codopant": "Li", "share": 75}, "added_cations_1e14_per_cm2": {"Al": 1.81, "Li": 5.44}, "method": "Learned potentials made this structure. NEP89 quenched the two films, and PET-MAD relaxed them, and then, with every mass set to 25 u, melted the middle of the stack at 5000 K, held it at 3200 K for 4.5 ps, cooled it to 1400 K in 9 ps and then to 100 K, and relaxed it. r²SCAN at 500 eV (PAW, Γ point, dipole correction) then relaxed it for up to 12 steps, towards 0.12 eV/Å. Atoms tagged 0 stayed where the potentials put them, and those tagged 2 moved as one body. The undoped stacks' and crystalline oxides' values were calculated beforehand in the DFT code, with the same PAW files. A threshold shift is the vacuum step of a blank, which is the same stack with a layer of HfO₂, less this stack's.", "check_against_measurements": "This method missed its check: for six elements, differences between mean shifts were 0.32 V off, where 0.25 was allowed and predicting no change gives 0.44. That supports a large change's direction, and not its size. The other quantities are unchecked. Measured with Al alone, in other stacks: +40 mV for each 10¹⁴/cm² (Suarez-Segovia et al., IEEE Electron Device Letters), and +0.12 V for 0.56 nm of its oxide (Zheng et al., IEEE Transactions on Electron Devices, 2022). No measured shift was compared for Li.", "limits": "There is no silicon channel, gate metal or fixed charge, and the layer was put at the interface by hand. The potentials have no explicit long-range electrostatics. PET-MAD's energies favour large dipoles more than r²SCAN's do, so it probably exaggerates differences between layers. The slab's free faces can set its gap. The melt's height is fixed by an assumed volume for each oxide, which the added thickness mostly repeats.", "note": "This is one small glass. Its step scatters from glass to glass by 0.6 to 1.2 V, depending on the layer, so only the mean of many is a prediction. A state's shares are as the DFT code divides it among the atoms, and another division would give other shares.", "zero_of_the_shifts": "The blank only adds HfO₂ to HfO₂, which should shift nothing, yet its vacuum step lies 0.26 ± 0.05 V from that of the stack with no layer, for an unknown cause. So the zero of these shifts is unsure by about that much, and those from the blank were mostly more negative than the measured ones.", "threshold_shift_of_all_cells_V": {"mean": -0.633, "standard_error": 0.081, "cells": 126, "mean_from_the_stack_with_no_layer": -0.372}, "r2SCAN": {"vacuum_step_hafnia_less_silica_eV": -0.144, "slab_gap_eV": 4.428, "highest_filled_state_shares": {"Si": 0.03, "O": 0.93, "Hf": 0.0, "Li": 0.03, "Al": 0.0}, "lowest_empty_state_shares": {"Si": 0.0, "O": 0.4, "Hf": 0.59, "Li": 0.0, "Al": 0.0}, "threshold_shift_V": -1.998, "largest_force_left_eV_per_angstrom": 0.282, "dopants": {"Al": {"effective_coordination_number": 3.93, "oxygen_bond_angstrom": 1.757, "share_of_its_oxygens_on_Si": 0.43, "share_of_its_oxygens_on_Hf": 0.57}, "Li": {"effective_coordination_number": 3.19, "oxygen_bond_angstrom": 1.924, "share_of_its_oxygens_on_Si": 0.58, "share_of_its_oxygens_on_Hf": 0.58}}, "Si_O_Si_bridges": 43, "oxygens_on_one_Si": 10, "O_O_bonds": 0}, "structure_from_the_learned_potentials": {"cell_angstrom": [10.5, 10.5, 28.0], "elements": "Si Si O O O Si O Si Si O O Si O O Si O O O O O O Si O O Si Si Si Si O O O Si O O O O Si O Si O O O O O Si O O O Si O O Si O Si O O Si O O O Si O Si O O O O O Si O Si O Hf O Hf O O O O O O O O O Hf Hf Hf Hf O O O O O O O Hf Hf Hf O O O O O Hf Hf O O O O Hf O Hf O O O Hf O Hf Hf O Hf O O Hf O O O O Hf Hf Hf O Hf O O O O O Hf O Hf O O O O Li Li Al Li O O O Li O Li O Li Al", "tags": "11010011101110000100101101000010011000100000001101111100010111110011101111111111112121212122211211222122222122221212212212121221212111212111122211111111111111", "positions_angstrom": [[8.555, 6.177, 12.014], [5.701, 7.511, 9.759], [6.332, 1.3, 5.459], [3.812, 4.284, 11.775], [5.314, 8.679, 8.666], [4.929, 1.329, 6.313], [3.115, 2.466, 10.026], [7.212, 4.014, 10.662], [1.377, 0.354, 12.501], [9.841, 3.925, 7.186], [4.83, 1.862, 11.898], [6.966, 10.218, 13.296], [1.307, 3.451, 11.622], [1.359, 10.039, 5.706], [8.41, 9.022, 7.653], [3.289, 8.158, 5.886], [5.456, 6.79, 6.682], [7.205, 5.492, 11.288], [3.045, 9.826, 7.899], [9.927, 9.384, 7.224], [4.459, 6.608, 10.268], [8.284, 3.799, 7.648], [3.006, 0.119, 12.596], [0.7, 9.451, 12.782], [10.483, 0.13, 6.351], [1.548, 5.794, 14.584], [7.74, 1.018, 6.233], [6.879, 6.454, 7.377], [4.402, 2.863, 6.393], [0.426, 1.409, 7.221], [1.084, 0.943, 10.989], [3.821, 6.833, 6.665], [3.861, 0.31, 5.622], [5.739, 3.523, 10.153], [8.181, 6.598, 13.497], [8.003, 7.577, 7.048], [0.567, 2.962, 7.612], [3.082, 6.84, 8.143], [1.531, 2.373, 10.422], [7.867, 2.301, 7.22], [8.279, 9.181, 9.245], [9.19, 0.723, 5.48], [6.716, 6.516, 8.996], [3.444, 5.372, 6.039], [4.472, 10.071, 8.672], [1.948, 3.514, 7.038], [7.395, 1.22, 13.769], [4.272, 10.385, 10.247], [2.856, 9.693, 6.268], [9.717, 5.12, 11.758], [7.634, 3.029, 11.903], [3.414, 5.817, 9.323], [6.439, 8.253, 10.951], [7.563, 2.841, 13.542], [8.104, 3.951, 9.24], [0.556, 2.949, 9.23], [3.469, 4.04, 6.988], [1.816, 5.566, 12.987], [7.447, 10.14, 7.015], [9.788, 9.158, 15.235], [4.405, 3.048, 10.908], [5.444, 10.058, 12.728], [2.27, 4.768, 11.725], [2.721, 5.025, 15.387], [3.98, 4.497, 8.493], [5.157, 0.792, 7.846], [2.108, 5.489, 10.246], [7.99, 9.865, 12.037], [4.388, 0.314, 11.8], [7.414, 4.981, 6.952], [7.994, 8.761, 10.825], [8.954, 7.52, 11.122], [7.721, 6.385, 18.26], [5.807, 5.477, 17.722], [7.664, 1.436, 18.46], [6.377, 3.614, 14.358], [9.537, 2.241, 18.862], [4.207, 8.172, 16.972], [7.685, 7.769, 16.781], [10.23, 1.715, 16.26], [2.736, 5.418, 18.271], [9.367, 5.252, 18.489], [2.529, 9.485, 22.532], [6.068, 7.842, 18.847], [2.527, 2.8, 21.007], [2.73, 3.846, 16.976], [6.026, 8.049, 21.012], [9.485, 8.868, 17.168], [4.277, 6.646, 20.526], [6.066, 2.614, 18.892], [9.529, 9.481, 22.537], [7.777, 9.168, 20.72], [2.526, 1.424, 22.479], [1.888, 9.966, 15.404], [4.577, 3.036, 16.85], [4.279, 0.135, 22.104], [2.27, 9.066, 17.361], [9.542, 3.703, 16.231], [2.528, 6.675, 22.482], [0.778, 9.168, 20.717], [0.78, 6.647, 20.526], [5.992, 0.079, 18.689], [0.777, 3.918, 20.714], [6.027, 2.801, 21.007], [7.778, 0.134, 22.105], [2.525, 4.233, 22.533], [7.776, 6.648, 20.526], [0.725, 4.033, 17.407], [4.276, 1.397, 20.523], [7.778, 5.384, 22.106], [0.78, 1.396, 20.521], [9.528, 2.8, 21.006], [9.337, 7.774, 18.905], [6.029, 4.229, 22.536], [0.703, 7.543, 17.149], [4.277, 5.384, 22.108], [7.779, 1.396, 20.522], [6.099, 9.311, 17.132], [0.778, 5.384, 22.104], [9.528, 6.671, 22.48], [0.902, 1.564, 18.262], [4.278, 3.919, 20.719], [2.548, 7.838, 18.951], [9.528, 8.05, 21.011], [8.027, 10.336, 17.228], [4.281, 9.171, 20.715], [9.528, 1.42, 22.475], [7.721, 2.617, 16.768], [2.529, 8.051, 21.01], [4.393, 1.361, 18.22], [0.778, 0.135, 22.103], [1.588, 7.374, 14.69], [4.308, 6.738, 18.421], [8.011, 5.148, 16.348], [6.027, 9.478, 22.541], [0.42, 10.131, 17.854], [9.528, 4.231, 22.534], [2.618, 2.655, 18.864], [6.322, 3.934, 16.33], [2.767, 0.128, 18.438], [0.678, 6.064, 18.493], [6.029, 1.419, 22.474], [7.778, 3.919, 20.717], [6.025, 6.67, 22.482], [0.109, 5.112, 14.988], [9.011, 6.192, 15.007], [3.841, 10.456, 14.908], [0.787, 8.856, 14.409], [7.132, 7.632, 14.471], [2.197, 1.922, 16.471], [6.93, 9.413, 14.688], [1.019, 1.446, 13.643], [8.487, 0.335, 15.344], [8.96, 3.241, 14.262], [10.263, 3.986, 13.093], [4.821, 0.24, 16.491], [10.31, 4.721, 10.124], [1.123, 1.128, 15.342]]}, "structure_after_r2SCAN": {"cell_angstrom": [10.5, 10.5, 28.0], "elements": "Si Si O O O Si O Si Si O O Si O O Si O O O O O O Si O O Si Si Si Si O O O Si O O O O Si O Si O O O O O Si O O O Si O O Si O Si O O Si O O O Si O Si O O O O O Si O Si O Hf O Hf O O O O O O O O O Hf Hf Hf Hf O O O O O O O Hf Hf Hf O O O O O Hf Hf O O O O Hf O Hf O O O Hf O Hf Hf O Hf O O Hf O O O O Hf Hf Hf O Hf O O O O O Hf O Hf O O O O Li Li Al Li O O O Li O Li O Li Al", "tags": "11010011101110000100101101000010011000100000001101111100010111110011101111111111112121212122211211222122222122221212212212121221212111212111122211111111111111", "positions_angstrom": [[8.682, 6.057, 11.863], [5.695, 7.508, 9.759], [6.332, 1.3, 5.459], [3.787, 4.321, 11.622], [5.314, 8.679, 8.666], [4.929, 1.329, 6.313], [3.176, 2.428, 9.886], [7.259, 3.934, 10.683], [1.54, 0.099, 12.265], [9.841, 3.925, 7.186], [4.756, 1.926, 11.919], [7.195, 10.147, 13.305], [1.409, 3.244, 11.565], [1.359, 10.039, 5.706], [8.41, 9.022, 7.653], [3.289, 8.158, 5.886], [5.456, 6.79, 6.682], [7.231, 5.399, 11.334], [3.045, 9.826, 7.899], [9.927, 9.384, 7.224], [4.439, 6.619, 10.261], [8.284, 3.799, 7.648], [3.173, -0.053, 12.501], [0.978, 9.131, 12.46], [10.483, 0.13, 6.351], [1.75, 5.604, 14.48], [7.74, 1.018, 6.233], [6.879, 6.454, 7.377], [4.402, 2.863, 6.393], [0.426, 1.409, 7.221], [1.267, 0.752, 10.762], [3.821, 6.833, 6.665], [3.861, 0.31, 5.622], [5.788, 3.464, 10.134], [8.563, 6.516, 13.356], [8.003, 7.577, 7.048], [0.567, 2.962, 7.612], [3.082, 6.84, 8.143], [1.605, 2.252, 10.312], [7.867, 2.301, 7.22], [8.279, 9.181, 9.245], [9.19, 0.723, 5.48], [6.716, 6.516, 8.996], [3.444, 5.372, 6.039], [4.472, 10.071, 8.672], [1.948, 3.514, 7.038], [7.784, 1.101, 13.757], [4.427, 10.431, 10.236], [2.856, 9.693, 6.268], [9.749, 4.939, 11.469], [7.707, 2.881, 11.851], [3.399, 5.812, 9.326], [6.462, 8.228, 10.951], [7.802, 2.744, 13.504], [8.104, 3.951, 9.24], [0.556, 2.949, 9.23], [3.469, 4.04, 6.988], [1.566, 5.314, 12.88], [7.447, 10.14, 7.015], [10.111, 8.785, 14.9], [4.409, 3.047, 10.831], [5.658, 10.21, 12.747], [2.206, 4.666, 11.62], [2.966, 4.684, 15.009], [3.98, 4.497, 8.493], [5.157, 0.792, 7.846], [2.045, 5.449, 10.173], [8.159, 9.694, 12.043], [4.545, 0.341, 11.787], [7.414, 4.981, 6.952], [8.038, 8.658, 10.789], [8.974, 7.376, 10.908], [8.142, 6.18, 17.943], [6.198, 5.182, 17.641], [8.087, 1.141, 18.173], [6.597, 3.405, 14.358], [9.934, 2.084, 18.544], [4.664, 7.82, 16.618], [8.147, 7.56, 16.505], [10.593, 1.608, 15.98], [3.154, 5.238, 17.836], [9.878, 5.036, 18.031], [2.989, 9.265, 22.215], [6.512, 7.639, 18.52], [2.987, 2.581, 20.69], [3.117, 3.575, 16.63], [6.486, 7.83, 20.695], [9.971, 8.654, 16.87], [4.737, 6.427, 20.209], [6.526, 2.429, 18.514], [9.988, 9.261, 22.22], [8.237, 8.949, 20.403], [2.986, 1.205, 22.162], [2.182, 9.735, 15.073], [4.899, 2.674, 16.568], [4.739, -0.084, 21.787], [2.831, 8.941, 17.01], [9.933, 3.586, 16.341], [2.987, 6.456, 22.165], [1.237, 8.948, 20.4], [1.24, 6.428, 20.208], [6.4, -0.126, 18.27], [1.237, 3.699, 20.397], [6.487, 2.582, 20.69], [8.238, -0.086, 21.788], [2.985, 4.014, 22.216], [8.236, 6.429, 20.209], [1.225, 3.624, 17.316], [4.736, 1.178, 20.206], [8.238, 5.165, 21.788], [1.24, 1.177, 20.204], [9.988, 2.581, 20.689], [9.858, 7.507, 18.585], [6.489, 4.01, 22.219], [1.255, 7.445, 16.846], [4.737, 5.165, 21.79], [8.239, 1.177, 20.205], [6.479, 9.039, 16.732], [1.238, 5.164, 21.787], [9.988, 6.452, 22.162], [1.336, 1.392, 17.986], [4.738, 3.699, 20.402], [3.008, 7.657, 18.632], [9.988, 7.831, 20.694], [8.494, 10.096, 16.945], [4.74, 8.951, 20.398], [9.987, 1.201, 22.158], [8.161, 2.285, 16.49], [2.988, 7.832, 20.692], [4.735, 1.078, 17.953], [1.238, -0.084, 21.786], [2.062, 7.156, 14.423], [4.735, 6.505, 18.126], [8.258, 4.879, 16.236], [6.487, 9.259, 22.224], [0.85, 10.0, 17.444], [9.988, 4.012, 22.217], [3.105, 2.434, 18.571], [6.668, 3.589, 16.37], [3.106, -0.083, 18.289], [1.175, 5.957, 18.161], [6.488, 1.199, 22.157], [8.238, 3.699, 20.4], [6.485, 6.45, 22.165], [0.376, 5.094, 15.204], [8.982, 5.294, 14.514], [4.105, 10.194, 14.523], [1.142, 8.564, 14.11], [8.454, 7.899, 14.508], [2.571, 1.64, 16.152], [7.104, 9.246, 14.631], [1.072, 1.147, 13.394], [8.941, 0.77, 15.379], [9.193, 3.33, 14.1], [10.402, 3.756, 12.736], [4.855, -0.199, 16.276], [10.274, 4.748, 9.818], [1.419, 0.895, 15.077]]}, "run_times": ["melt and quench of 2 cells with the learned potential PET-MAD, 64 runs (158 atoms): 1,994 to 8,509 s each on 4 vCPUs (AMD EPYC, Intel Xeon).", "r²SCAN relaxation, 126 runs (158 atoms): 89 to 1,089 s each on 16 vCPUs (AMD EPYC, Intel Xeon).", "HSE06 single point, 4 runs (158 atoms): 384 to 628 s each on 16 vCPUs (AMD EPYC, Intel Xeon)."]}